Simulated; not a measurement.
{"formula": "Na8Cu5O10", "space_group": "Cm", "property": "altermagnetism and spin splitting", "method": {"name": "r²SCAN", "program": "dft", "known_error": "Its classing of a given order agreed with a second analysis for all 137 antiferromagnets in our tests, so it is as sure as the calculated order and structure."}, "notes": ["In the calculated order, spins are parallel out to 2.76 Å, and opposed in all of the Cu1–Cu2 pairs at 4.22 Å and in all at 4.48 Å. An element's sites are numbered as they come in the structure. The real crystal's pattern can be another.", "The remaining notes are on the crystal's structure and ground state.", "r²SCAN can choose the wrong magnetic order, or give one to a crystal that really has none."], "caution": "The crystal's structure or ground state is in some doubt; see the notes after the results.", "values": {"is_altermagnet": false, "largest_spin_moment_within_a_sphere_μB": 0.6}, "structure": {"cell": {"a": 8.219, "b": 13.892, "c": 5.648, "beta": 111.67}, "sites": [["Na", "2a", 0, 0, 0], ["Na", "2a", 0.4305, 0, 0.9373], ["Na", "4b", 0.1119, 0.1337, 0.6834], ["Na", "4b", 0.1728, 0.3881, 0.7212], ["Na", "4b", 0.4386, 0.2195, 0.94], ["Cu", "2a", 0.323, 0, 0.364], ["Cu", "4b", 0.2912, 0.4006, 0.304], ["Cu", "4b", 0.2991, 0.1989, 0.3342], ["O", "2a", 0.7342, 0, 0.0511], ["O", "2a", 0.8732, 0, 0.56], ["O", "4b", 0.2361, 0.29, 0.08], ["O", "4b", 0.263, 0.0996, 0.1064], ["O", "4b", 0.3391, 0.2994, 0.5553], ["O", "4b", 0.3648, 0.108, 0.5936]], "relaxed_in": "r²SCAN", "starting_structure": "a calculated one from the Materials Project"}, "ground_state": {"method": "r²SCAN", "program": "dft", "energy_above_hull_meV_per_atom": 0, "magnetic_order": "antiferromagnetic"}, "notes_on_the_results": {"notes": ["It isn't an altermagnet, since a translation takes one spin's atoms to the other's, which makes the two spins' bands the same at every k-point. None of the orders that were searched is one.", "The remaining notes are on the crystal's structure and ground state.", "Without a U, the gap in r²SCAN of a compound with moments on an open d shell can be several times too narrow."]}}